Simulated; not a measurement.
{"formula": "Zr3FeZn2", "space_group": "Cmmm", "property": "electric field gradients and quadrupole couplings", "method": {"name": "r²SCAN", "program": "dft", "known_error": "In our tests on 74 crystals, none a known magnet or with a U, 83 quadrupole couplings lay typically 10% from the measured ones, but small ones can be far off, and in four salts with nearly degenerate d orbitals Fe's Mössbauer splittings were mostly 1.6 to 3 times too large."}, "notes": ["The gradients are for atoms at rest. Vzz is the tensor's principal value of largest size. A coupling is the size of eQVzz/h, for the isotope's tabulated quadrupole moment Q (Stone, IAEA, INDC(NDS)-0833, 2021). A site's number counts its element's sites in the structure's order.", "The gradients are those of the magnetic state, whose order, uneven filling of the orbitals or slight distortion can give a site a gradient or an asymmetry that the structure's symmetry forbids. Where it makes a site's atoms differ, the largest is given. An NQR line leaves out the hyperfine field of that order, which would split it.", "The remaining notes are on the crystal's structure and ground state.", "r²SCAN puts the magnetic metals Cr, Fe and Co too low in energy beside many of their compounds, so one that has been made can seem unstable, most of all where that element is among its competing phases.", "r²SCAN can give a metal moments that are too large, or that the real one lacks, and can choose the wrong order."], "caution": "Some of these results are doubtful; see the notes after them.", "values": {"sites": {"Zr1": {"Vzz_1e21_V_per_m2": 2.92, "asymmetry": 0.45, "isotope": "91Zr", "quadrupole_coupling_size_MHz": 12.4, "highest_NQR_line_MHz": 3.6}, "Zr2": {"Vzz_1e21_V_per_m2": -2.14, "asymmetry": 0.47, "isotope": "91Zr", "quadrupole_coupling_size_MHz": 9.09, "highest_NQR_line_MHz": 2.62}, "Fe": {"Vzz_1e21_V_per_m2": -0.44, "asymmetry": 0.7}, "Zn1": {"Vzz_1e21_V_per_m2": -0.54, "asymmetry": 0.4, "Vzz_axis": "along b", "isotope": "67Zn", "quadrupole_coupling_size_MHz": 1.6, "highest_NQR_line_MHz": 0.466}, "Zn2": {"Vzz_1e21_V_per_m2": -0.94, "asymmetry": 0.2, "Vzz_axis": "along a", "isotope": "67Zn", "quadrupole_coupling_size_MHz": 2.78, "highest_NQR_line_MHz": 0.829}, "Zn3": {"Vzz_1e21_V_per_m2": -0.66, "asymmetry": 0.8, "Vzz_axis": "along b", "isotope": "67Zn", "quadrupole_coupling_size_MHz": 1.95, "highest_NQR_line_MHz": 0.532}}}, "structure": {"cell": {"a": 4.664, "b": 13.963, "c": 6.589}, "sites": [["Zr", "4k", 0, 0, 0.244], ["Zr", "8n", 0, 0.3293, 0.2395], ["Fe", "4i", 0, 0.1618, 0], ["Zn", "2b", 0.5, 0, 0], ["Zn", "2c", 0.5, 0, 0.5], ["Zn", "4j", 0, 0.1639, 0.5]], "relaxed_in": "r²SCAN", "starting_structure": "a calculated one from the Alexandria database"}, "ground_state": {"method": "r²SCAN", "program": "dft", "energy_above_hull_meV_per_atom": 46, "magnetic_order": "ferrimagnetic"}, "notes_on_the_results": {"notes": ["At Zn1, a coarser mesh of k-points changes the gradient by 5%.", "At Zr1, Zr2 and Fe, a coarser mesh of k-points may change the gradient by up to a quarter, or by 0.04 × 10²¹ V/m² where it is small.", "Where the asymmetry is near 1, Vzz's sign and axis say little.", "The remaining notes are on the crystal's structure and ground state.", "Another structure of this formula, one from Alexandria in space group P4/mmm, lies 14 meV per atom below the crystal."]}, "run_times": {"this_property": ["r²SCAN single point with electric field gradients, 2 runs (12 atoms, spin-polarised): 60 s (432 k-points) and 2.4 min (900 k-points) on 16 vCPUs (Intel Xeon)."]}}